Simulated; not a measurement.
{"formula": "MnH2P4O12", "space_group": "P2_1/c", "property": "effective masses", "method": {"name": "r²SCAN+U without spin–orbit coupling or phonons, as the bare bands' conductivity masses, averaged over each edge's carriers at 300 K", "program": "The DFT code and BoltzTraP2 26.3.1"}, "notes": ["A carrier's mass is the harmonic mean over directions.", "The distance to the next band is the least at one k-point, among the states within 0.1 eV of the edge.", "The moments are held in their order, which a real crystal may have lost at 300 K. Another order, even of nearly the same energy, can halve or double a heavy mass.", "Values are capped at 50 mₑ. A heavier mass is only rough, and the interpolation's noise can make it far too light.", "These masses can depend strongly on the U, and with the same U two codes differed by a quarter in one of our tests. Real carriers in such a crystal may hop as small polarons, which are left out.", "Coordinates of k are in the reciprocal axes of the conventional cell.", "The remaining notes are on the crystal's structure and ground state.", "In our tests on oxides of divalent Mn or Ni, the gap in r²SCAN with a U was mostly too narrow, by up to 1.8 eV.", "r²SCAN+U can choose the wrong magnetic order, or give one to a crystal that really has none."], "caution": "Some of these results are doubtful; see the notes after them.", "structure": {"cell": {"a": 5.475, "b": 9.264, "c": 8.826, "beta": 92.34}, "sites": [["Mn", "2a", 0, 0, 0], ["H", "4e", 0.1693, 0.0418, 0.3314], ["P", "4e", 0.2832, 0.7178, 0.7941], ["P", "4e", 0.3762, 0.2216, 0.4467], ["O", "4e", 0.1321, 0.6827, 0.3809], ["O", "4e", 0.1582, 0.1233, 0.4079], ["O", "4e", 0.1728, 0.5863, 0.7204], ["O", "4e", 0.3195, 0.1239, 0.9594], ["O", "4e", 0.4223, 0.6875, 0.1724], ["O", "4e", 0.5067, 0.6557, 0.9008]], "relaxed_in": "r²SCAN+U (U = 1.7 eV on Mn)", "starting_structure": "a guess, made by putting other elements into another crystal's structure, and relaxing or resizing it with learned potentials"}, "values": {"electron_mass_mₑ": 0.53, "electron_masses_by_direction_mₑ": {"at 4° from the normal to the ab plane": 0.51, "at 4° from a": 0.54, "along b": 0.55}, "electron_density_of_states_mass_mₑ": 0.53, "effective_density_of_conduction_states_at_300_K_per_cm3": 9.6e+18, "conduction_bottom_at": "Γ", "distance_to_the_next_conduction_band_of_its_spin_eV": 0.83, "hole_mass_mₑ": "over 50", "hole_masses_by_direction_mₑ": {"along a": 20, "along b": "over 50", "normal to the ab plane": "over 50"}, "hole_density_of_states_mass_mₑ": 16, "effective_density_of_valence_states_at_300_K_per_cm3": 1.6e+21, "valence_top_at": "zone-boundary point k = (0.5, 0, −0.5)", "distance_to_the_next_valence_band_of_its_spin_eV": 0.41}, "ground_state": {"method": "r²SCAN+U", "program": "dft", "energy_above_hull_meV_per_atom": 0, "magnetic_order": "antiferromagnetic"}, "notes_on_the_results": {"notes": ["Holes, whose edge lies at the zone-boundary point k = (0.5, 0, −0.5): 19.7 mₑ along a, 350 along b and 2000 normal to the ab plane, with a harmonic mean of 55. Their density-of-states mass, with all bands and valleys, is 16.2 mₑ. At the edge's own wavevector, the next band of its spin lies 0.50 eV lower. Among the states within 0.1 eV of the edge, that vertical distance falls to about 0.41 eV."], "on_the_method": {"known_error": "We have no test on magnets or on bands as narrow as its holes', whose masses depend strongly on the functional and the U, and whose real carriers often hop as small polarons."}}, "run_times": {"this_property": ["r²SCAN+U single point with band energies, 5 runs (38 atoms, 90 k-points, spin-polarised): from 57 s (bands at 62 k-points) to 2.6 min (bands at 140 k-points) on 16 vCPUs (Intel Xeon), summing to 9.6 min.", "BoltzTraP2, band interpolation and Boltzmann transport (38 atoms, 6 bands, 407 irreducible k-points): 4 s on 4 vCPUs (AMD EPYC).", "Together these used 2.6 vCPU-hours."]}}